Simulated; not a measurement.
{"formula": "Ta6MnRu", "space_group": "I4/mmm", "property": "relaxed structure and formation energy", "method": {"name": "r²SCAN", "program": "our DFT code", "known_error": "On alloys and other crystals with few anions or none in our tests, it missed measured formation enthalpies by 0.05 eV per atom and volumes by 1.5% on average. Its competing phases and elements may have used any of our builds. Put on one zero, their energies agreed within 0.13 meV per atom in nine of ten, but about one magnetic run in fifty ended in another state."}, "notes": ["A learned potential took the relaxation's first steps, and DFT finished it. No distortion of lower symmetry was looked for, except any that an order of spins or orbitals brings, so the crystal may be unstable against one.", "The values with spin–orbit coupling rest on a further run, with no atom moved. All the others leave it out. In our tests on six compounds, our DFT code and VASP differed by 0.01 eV per atom on average in the coupling's effect on the formation energy.", "The hull is built from a list of measured and predicted phases of these elements, in the same method. Most of those were relaxed by a learned potential and then loosely by DFT, which in a few left the potential's cell as it was.", "In our tests the cohesive energies of 22 transition metals missed by 0.4 eV per atom on average, and a compound carries its elements' errors in proportion.", "The states at the Fermi level are averaged over about 0.1 eV.", "A label such as Ta1 counts that element's sites, in the structure's order.", "The formation energy is relative to bcc Ta, antiferromagnetic δ-Mn (lower in r²SCAN than its usual form) and hcp Ru.", "Our list of phases has no other structure of this formula, so none was compared."], "structure": {"cell": {"a": 4.481, "c": 13.142}, "sites": [["Ta", "4e", 0, 0, 0.2492], ["Ta", "8g", 0, 0.5, 0.1179], ["Mn", "2a", 0, 0, 0], ["Ru", "2b", 0, 0, 0.5]], "relaxed_in": "r²SCAN", "before_relaxation": {"source": "a calculated one from the Alexandria database", "space_group": "I4/mmm", "cell": {"a": 4.523, "c": 13.088}, "sites": [["Ta", "4e", 0, 0, 0.2486], ["Ta", "8g", 0, 0.5, 0.1189], ["Mn", "2a", 0, 0, 0], ["Ru", "2b", 0, 0, 0.5]]}}, "values": {"formation_energy_eV_per_atom": -0.162, "energy_above_hull_meV_per_atom": 43, "cohesive_energy_eV_per_atom": 7.32, "band_gap_eV": 0.0, "states_at_fermi_level_per_eV_per_atom": 0.49, "unenhanced_sommerfeld_coefficient_mJ_per_K2_per_mol_of_atoms": 1.15, "density_g_per_cm3": 15.63, "volume_Å3_per_atom": 16.49, "magnetic_order": "none", "formation_energy_with_spin_orbit_eV_per_atom": -0.172, "band_gap_with_spin_orbit_eV": 0.0, "states_at_fermi_level_with_spin_orbit_per_eV_per_atom": 0.5, "dimensions_of_bonding": 3, "is_polar": false, "nearest_neighbours_Å": {"Ta–Mn": 2.72, "Ta–Ru": 2.72, "Ta–Ta": 2.83}, "neighbours": {"Ta1": "12 Ta (4 at 2.83, 4 at 2.84 and 4 at 3.17 Å), 1 Mn at 3.27 Å and 1 Ru at 3.30 Å", "Ta2": "2 Mn at 2.72 Å, 2 Ru at 2.72 Å and 10 Ta at 2.83 to 3.47 Å", "Mn": "10 Ta (8 at 2.72 and 2 at 3.27 Å) and 4 Ru at 3.17 Å", "Ru": "10 Ta (8 at 2.72 and 2 at 3.30 Å) and 4 Mn at 3.17 Å"}, "lowest_mixture_of_other_formulas": [{"formula": "Ta5Ru", "space_group": "C2/m", "share_of_atoms": 0.75, "formation_energy_eV_per_atom": -0.229, "structure_is_from": "Alexandria"}, {"formula": "TaMn", "space_group": "Pm-3m", "share_of_atoms": 0.25, "formation_energy_eV_per_atom": -0.131, "structure_is_by_analogy": true}], "energy_above_that_mixture_meV_per_atom": 43}, "notes_on_the_results": {"notes": ["No lower state came from starting with parallel or opposed spins."]}, "run_times": {"relaxation_and_ground_state": ["The learned potential PET-OMat, first guess at the structure, which DFT may not use (8 atoms): 8 s on 4 vCPUs (Intel Xeon).", "Our DFT code, r²SCAN single point, 10 runs: from 9 s (8 atoms, 400 k-points, light settings) to 27 s (16 atoms, 144 k-points, spin-polarised, light settings) on 4 vCPUs (AMD EPYC), summing to 2.3 min.", "Our DFT code, r²SCAN single point, 5 runs (16 atoms, spin-polarised, light settings): from 14 s (144 k-points) to 34 s (288 k-points) on 16 vCPUs (AMD EPYC), summing to 1.8 min.", "Our DFT code, r²SCAN relaxation (8 atoms, 288 k-points, 5 steps): 14 s on 4 vCPUs (AMD EPYC).", "Our DFT code, r²SCAN relaxation, 6 runs (spin-polarised): from 14 s (8 atoms, 243 k-points, 8 steps) to 33 s (16 atoms, 128 k-points, 7 steps) on 16 vCPUs (AMD EPYC), summing to 2.3 min.", "Our DFT code, r²SCAN single point with band energies (8 atoms, 400 k-points, bands at 172 k-points): 22 s on 4 vCPUs (AMD EPYC).", "Our DFT code, r²SCAN single point with density of states (8 atoms, 147 k-points, 1,176-point k-mesh for the density of states): 17 s on 4 vCPUs (AMD EPYC).", "Our DFT code, r²SCAN+SOC single point with density of states (8 atoms, 147 k-points, 1,176-point k-mesh for the density of states): 19 s on 16 vCPUs (AMD EPYC).", "Together these used 85 vCPU-minutes."]}}